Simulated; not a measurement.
{"formula": "Ba2AlSb2", "space_group": "Ibam", "property": "Mössbauer parameters", "of": {"nucleus": "121Sb"}, "method": {"name": "r²SCAN+rVV10", "program": "dft", "known_error": "In our tests its isomer shifts missed 16 measured ones by 0.5 mm/s on average, and its quadrupole couplings missed 83 measured ones of various elements, three of them Sb's, by 10% in the median."}, "notes": ["The parameters are for atoms at rest. Velocities are for the γ ray of 37.13 keV. The coupling is eQVzz, for the ground level's tabulated quadrupole moment Q of −543 mb (Stone, IAEA, INDC(NDS)-0833, 2021).", "The isomer shift is against InSb, from the density at the nucleus by a straight line that is fitted to the measured shifts of 16 sites. In our tests that line put InSb itself at +0.47 mm/s, and not at zero. How well it ranks similar crystals hasn't been tested.", "Spin–orbit coupling is left out, which can move the gradients at and beside Sb. In our tests it moved some heavy elements' by next to nothing, and Bi's in Bi₂Se₃ by over half."], "values": {"sites": {"Sb": {"isomer_shift_mm_per_s": 0.95, "quadrupole_coupling_mm_per_s": 6.78, "Vzz_1e21_V_per_m2": -15.5, "asymmetry": 0.29, "Vzz_axis": "at 89° to its shortest bond (to Al)"}}}, "structure": {"cell": {"a": 7.219, "b": 14.234, "c": 7.035}, "sites": [["Ba", "8j", 0.1942, 0.36, 0], ["Al", "4a", 0, 0, 0.25], ["Sb", "8j", 0.2046, 0.1123, 0]], "relaxed_in": "r²SCAN+rVV10", "starting_structure": "a calculated one from the Alexandria database"}, "ground_state": {"method": "r²SCAN+rVV10", "program": "dft", "energy_above_hull_meV_per_atom": 111, "magnetic_order": "none"}, "notes_on_the_results": {"notes": ["By Löwdin's projections, Sb's valence shell holds 1.50 s and 3.79 p electrons, of which the p orbital along the axis of Vzz holds 1.41 electrons, and the two across it 1.19 each on average. These counts move charge from anions to cations, so they compare only between sites with like neighbours, and to about 0.03 electron. In our tests such counts followed large changes of a gradient, but not always those of about 10%. In a few test crystals an s electron was worth about −19 mm/s of shift, and a p electron +1."]}, "run_times": {"this_property": ["r²SCAN+rVV10 single point with electric field gradients, 2 runs (10 atoms): 24 s (1,024 k-points) and 27 s (600 k-points) on 16 vCPUs.", "r²SCAN+rVV10 single point (10 atoms, 245 k-points): 15 s on 16 vCPUs (AMD EPYC).", "Together these used 18 vCPU-minutes."]}}